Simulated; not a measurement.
{"formula": "CaAu2Ga3", "space_group": "C2/m", "property": "electric field gradients and quadrupole couplings", "method": {"name": "r²SCAN", "program": "dft", "known_error": "These runs use's own PAW data, which differ from the ground state's."}, "notes": ["The gradients are for atoms at rest. Vzz is the tensor's principal value of largest size. A coupling is the size of eQVzz/h, for the isotope's tabulated quadrupole moment Q (Stone, IAEA, INDC(NDS)-0833, 2021). A site's number counts its element's sites in the structure's order.", "Spin–orbit coupling is left out, which can move the gradients at and beside Au. In our tests it moved some heavy elements' by next to nothing, and Bi's in Bi₂Se₃ by over half."], "caution": "Some of these results are doubtful; see the notes after them.", "structure": {"cell": {"a": 16.706, "b": 4.366, "c": 7.267, "beta": 117.82}, "sites": [["Ca", "4i", 0.1235, 0, 0.0909], ["Au", "4i", 0.2181, 0, 0.7265], ["Au", "4i", 0.4942, 0, 0.7921], ["Ga", "4i", 0.0489, 0, 0.4184], ["Ga", "4i", 0.3188, 0, 0.5274], ["Ga", "4i", 0.3329, 0, 0.1473]], "relaxed_in": "r²SCAN", "starting_structure": "a calculated one from the Alexandria database"}, "values": {"sites": {"Ca": {"Vzz_1e21_V_per_m2": 1.46, "asymmetry": 0.47, "isotope": "43Ca", "quadrupole_coupling_size_MHz": 1.44, "highest_NQR_line_MHz": 0.302}, "Au1": {"Vzz_1e21_V_per_m2": 6.17, "asymmetry": 0.88, "Vzz_axis": "towards a neighbouring Ga", "isotope": "197Au", "quadrupole_coupling_size_MHz": 81.7, "highest_NQR_line_MHz": 45.8}, "Au2": {"Vzz_1e21_V_per_m2": 14.8, "asymmetry": 0.42, "Vzz_axis": "along c", "isotope": "197Au", "quadrupole_coupling_size_MHz": 195, "highest_NQR_line_MHz": 101}, "Ga1": {"Vzz_1e21_V_per_m2": -5.98, "asymmetry": 0.11, "isotope": "69Ga", "quadrupole_coupling_size_MHz": 24.7, "highest_NQR_line_MHz": 12.4}, "Ga2": {"Vzz_1e21_V_per_m2": -2.89, "asymmetry": 0.38, "isotope": "69Ga", "quadrupole_coupling_size_MHz": 11.9, "highest_NQR_line_MHz": 6.11}, "Ga3": {"Vzz_1e21_V_per_m2": 5.23, "asymmetry": 0.57, "isotope": "69Ga", "quadrupole_coupling_size_MHz": 21.6, "highest_NQR_line_MHz": 11.4}}}, "ground_state": {"method": "r²SCAN", "program": "dft", "energy_above_hull_meV_per_atom": 47, "magnetic_order": "none"}, "notes_on_the_results": {"notes": ["At Au1, a coarser mesh of k-points changes the gradient by 11%.", "By Löwdin's projections in the DFT code, Au1's d orbitals hold 9.53 electrons, and dxy + dx²−y² − (dxz + dyz)/2 − dz² is −0.02, with z along the axis of Vzz; Au2's d orbitals hold 9.61 electrons, and dxy + dx²−y² − (dxz + dyz)/2 − dz² is −0.09, with z along the axis of Vzz. These counts move charge from anions to cations, so they compare only between sites with like neighbours, and to about 0.03 electron. A positive imbalance makes Vzz more positive, but uneven p orbitals, which aren't counted, often outweigh it.", "The gradient at Au1 and Au2 is less sure than the known error says. Those of linear gold(I) were 11 to 38% too small, and those of square-planar gold(III) up to 1.9 mm/s off, most of all where the measured one is near zero.", "At Ca, Ga1, Ga2 and Ga3, a coarser mesh of k-points may change the gradient by up to a quarter, or by 0.04 × 10²¹ V/m² where it is small.", "Where the asymmetry is near 1, Vzz's sign and axis say little.", "The remaining notes are on the crystal's structure and ground state.", "The crystal's relaxation moved far from the starting structure."]}, "run_times": {"this_property": ["r²SCAN single point with electric field gradients (12 atoms, 972 k-points): 73 s on 16 vCPUs (Intel Xeon).", "r²SCAN single point with electric field gradients on a coarser k-mesh as a check (12 atoms, 384 k-points): 84 s on 4 vCPUs (Intel Xeon).", "r²SCAN single point (12 atoms, 384 k-points): 27 s on 16 vCPUs (AMD EPYC).", "Together these used 32 vCPU-minutes."]}}